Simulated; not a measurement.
{"formula": "MgHg2Se2S", "space_group": "Cmc2_1", "property": "electronic permittivity and Born charges", "method": {"name": "HSE06 perturbation theory, with the ions held, on the structure from r²SCAN+rVV10", "program": "dft", "known_error": "In our tests of HSE06 on 19 crystals without moments, the electronic permittivity was typically 2% from the measured one, and at worst 35% too low."}, "notes": ["The indices and the reflectance, at normal incidence, hold well below the gap and above the vibrations, and the polarisability is by Clausius and Mossotti's relation. A single permittivity is a mean over directions, and the single index and the reflectance follow from the mean electronic permittivity. The principal indices are listed lowest first, and the birefringence is their spread.", "Tensors have x along a and y in the plane of a and b, and a Born tensor is that of the atom at its site's listed position, with a row for each direction of the field.", "The structure's stability wasn't tested in HSE06.", "The values leave out spin–orbit coupling.", "The remaining notes are on the crystal's structure and ground state.", "Without spin–orbit coupling, a narrow gap in r²SCAN+rVV10 of a compound of Sb, Te, Hg or Tl can be too wide as well as too narrow."], "caution": "Some of these results are doubtful; see the notes after them.", "values": {"electronic_permittivity": 6.59, "refractive_index": 2.57, "principal_refractive_indices": [2.563, 2.563, 2.578], "birefringence": 0.015, "reflectance_below_the_gap": 0.193, "electronic_polarisability_Å3_per_formula_unit": 24.9, "electronic_permittivity_tensor": [[6.57, 0, 0], [0, 6.57, 0], [0, 0, 6.65]], "born_charges_e": [{"site": "Mg", "mean": 1.96, "tensor": [[2.01, 0, 0], [0, 1.98, 0.23], [0, -0.33, 1.9]]}, {"site": "Hg", "mean": 2.6, "tensor": [[2.54, 0.25, 0.19], [-0.32, 2.54, 0.08], [-0.29, -0.16, 2.72]]}, {"site": "Se", "mean": -2.31, "tensor": [[-2.17, -0.08, -0.01], [0.15, -2.29, -0.01], [-0.02, -0.07, -2.46]]}, {"site": "S", "mean": -2.55, "tensor": [[-2.74, 0, 0], [0, -2.48, -0.16], [0, -0.07, -2.42]]}]}, "structure": {"cell": {"a": 12.689, "b": 7.304, "c": 6.915}, "sites": [["Mg", "4a", 0, 0.1529, 0], ["Hg", "8b", 0.1619, 0.3232, 0.4789], ["Se", "8b", 0.1591, 0.3288, 0.8652], ["S", "4a", 0, 0.1498, 0.3524]], "relaxed_in": "r²SCAN+rVV10", "starting_structure": "a calculated one from the Alexandria database"}, "ground_state": {"method": "r²SCAN+rVV10", "program": "dft", "energy_above_hull_meV_per_atom": 85, "magnetic_order": "none"}, "notes_on_the_results": {"notes": ["The DFT code puts the error of ε∞ from its k-points at 0.13, or 2.0% of its mean, which is within the 5% that we allow.", "Where the gap without exact exchange is narrow or closed, as it is here, HSE06's electronic permittivity can be far off."]}, "run_times": {"this_property": ["HSE06 single point (12 atoms, 36 k-points): 37 s on 16 vCPUs (AMD EPYC).", "HSE06 DFPT permittivity and Born charges with their ground state (12 atoms, 36 k-points, 8×8×8 k-mesh for the field's response in a reduced basis, 2×2×2 k-mesh for the exact exchange in that response): 38 min on 32 vCPUs (AMD EPYC).", "Together these used 20 vCPU-hours."]}}